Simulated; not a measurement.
{"formula": "RbLiMnTe2", "space_group": "I-4m2", "property": "magnetic ordering temperature, exchange couplings and magnons", "method": {"name": "r²SCAN linear response, with a classical Monte Carlo", "program": "The DFT code and UppASD 6.0.2"}, "notes": ["The spins are turned slightly, with all the electrons free to relax, and the energy is mapped on E = −Σ J e·e over pairs of unit vectors, so a positive J favours parallel spins.", "The Curie–Weiss temperature is much rougher than an ordering temperature, and can have the wrong sign where couplings compete.", "A coupling's neighbours are the number of such pairs that an atom of its first site has, on average.", "With the same couplings, quantum spins S would have mean-field and Curie–Weiss temperatures (S + 1)/S times as large as these classical ones.", "The values leave out spin–orbit coupling.", "The remaining notes are on the crystal's structure and ground state.", "Without a U, the gap in r²SCAN+rVV10 of a compound with moments on an open d shell can be several times too narrow.", "r²SCAN+rVV10 can choose the wrong magnetic order, or give one to a crystal that really has none."], "caution": "Some of these results are doubtful; see the notes after them.", "structure": {"cell": {"a": 4.481, "c": 14.982}, "sites": [["Rb", "2a", 0, 0, 0], ["Li", "2c", 0, 0.5, 0.25], ["Mn", "2d", 0, 0.5, 0.75], ["Te", "4e", 0, 0, 0.3563]], "relaxed_in": "r²SCAN+rVV10", "starting_structure": "a calculated one, made by putting other elements into a structure from the Materials Project or the Crystallography Open Database and relaxing it with the learned potential PET-OMat"}, "values": {"neel_temperature_K": 125, "mean_field_temperature_K": 297, "curie_weiss_temperature_K": -292, "model_keeps_the_order": true, "magnon_bandwidth_meV": 33, "fastest_magnon_speed_km_per_s": 15, "mean_spins_with_what_they_induce_μB": {"Mn": 4.86}, "chief_couplings": [{"pair": "Mn–Mn", "distance_Å": 4.48, "neighbours": 4, "spins": "opposed", "J_meV": -18.6}, {"pair": "Mn–Mn", "distance_Å": 6.34, "neighbours": 4, "spins": "parallel", "J_meV": 0.7}, {"pair": "Mn–Mn", "distance_Å": 8.13, "neighbours": 8, "spins": "half opposed", "J_meV": -0.42}]}, "ground_state": {"method": "r²SCAN+rVV10", "program": "dft", "energy_above_hull_meV_per_atom": 0, "magnetic_order": "antiferromagnetic"}, "notes_on_the_results": {"notes": ["In this calculation it is an insulator.", "All of one atom's couplings add up to: Mn +76.7 meV. In such a sum each counts as positive where it favours this order. The model fades them out between 7 and 14 Å, and each sum is of the faded ones, though the chief couplings are given whole. In the model, parallel spins lie 76 meV per spin above this order, with the structure held.", "In the model this order is stable against every small turn, so no spiral, canting or other order lies lower.", "In one direction its order has next to no stiffness, since its layers or chains are hardly coupled or since couplings cancel, and a lone layer or chain of such spins never quite orders. So the Monte Carlo's figure is only an estimate: the temperature at which the order spreads across the finite sample that was simulated, or across one of its layers. Whether and where the real crystal orders would depend on its anisotropy and on quantum fluctuations, which are left out.", "The magnons are from linear spin-wave theory without anisotropy. The long waves' speed in the slowest direction couldn't be settled.", "The response is on a k-mesh of 90 points, with a smearing of 0.05 eV.", "For Cr, Mn, Fe and Ni, r²SCAN's couplings are usually too strong (judging by Alaei et al., arXiv:2504.15764). Classical spins order too low, which partly hides that in the temperature."]}, "run_times": {"this_property": ["r²SCAN single point (10 atoms, 75 k-points, spin-polarised, light settings): 16 s on 4 vCPUs (Intel Xeon).", "r²SCAN single point with exchange couplings (10 atoms, 90 k-points, spin-polarised): 4.1 min on 16 vCPUs (Intel Xeon).", "UppASD, classical Heisenberg Monte Carlo temperature scan with the model's ground state and spin waves (2 spins and 76 couplings per cell, supercells of some thousands of spins): 2.0 min on 2 vCPUs (AMD EPYC).", "Together these used 71 vCPU-minutes."]}}